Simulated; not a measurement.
{"formula": "YPSe3S", "space_group": "P-1", "property": "phonon spectrum", "method": {"name": "harmonic phonons by finite displacements in r²SCAN+rVV10", "program": "The DFT code for the forces and phonopy 4.13 for the interpolation, with our own scripts for the force constants and sums", "known_error": "In our tests of r²SCAN on insulators without moments, the highest optical frequency at Γ, without any longitudinal shift, was typically 1.3% from the measured one (91 crystals) and the entropy at 298 K 1.2% (62), with nine in ten within about 6 and 4%, but one soft polar mode was 30% too low."}, "notes": ["The force constants are from frozen waves at 8 distinct wavevectors, on a superlattice that is at least 13 Å across.", "The LO–TO splitting is from Born charges and ε∞ found by perturbation theory with r²SCAN.", "The optical frequencies at Γ are without the shift of the longitudinal modes.", "The sums over the modes are given whether or not the crystal survives to each temperature, and leave out anharmonicity and thermal expansion.", "An instability between the calculated wavevectors could be missed, as could a weak one to a uniform strain.", "The Debye temperature is that of a Debye spectrum with the same mean frequency, and can lie far from the usual one, which rests on the sound waves.", "The dispersion's lines are in the reciprocal axes of the conventional cell, and run from Γ up to the wave that doubles the primitive cell. A point with * is interpolated, which is least sure for the lowest branches, and can make a real mode imaginary. At ζ = 0 the longitudinal modes have their shift for that direction.", "Wavevectors q are in the reciprocal axes of the conventional cell.", "The remaining notes are on the crystal's structure and ground state.", "The gap in r²SCAN+rVV10 is typically 20 to 30% too narrow, by our tests."], "caution": "The crystal's structure or ground state is in some doubt; see the notes after the results.", "values": {"has_imaginary_modes": false, "highest_frequency_cm-1": 533, "optical_frequencies_at_gamma_cm-1": [47, 66, 72, 76, 80, 91, 97, 100, 117, 121, 123, 139, 145, 153, 153, 157, 166, 166, 171, 187, 187, 226, 227, 232, 243, 284, 285, 431, 433, 463, 464, 507, 520], "highest_longitudinal_frequency_at_gamma_cm-1": 530, "frequencies_at_zone_boundary_cm-1": {"q = (0, 1/2, 0)": [13, 40, 40, 59, 61, 71, 72, 86, 95, 104, 104, 110, 122, 133, 142, 145, 157, 160, 161, 170, 180, 182, 186, 194, 217, 225, 230, 240, 279, 280, 425, 436, 462, 469, 514, 516], "q = (0, 0, 1/2)": [18, 29, 38, 53, 55, 71, 73, 86, 88, 92, 98, 117, 119, 124, 139, 145, 154, 155, 157, 165, 166, 170, 187, 188, 228, 230, 234, 244, 285, 285, 432, 435, 461, 473, 508, 519], "q = (0, 1/2, 1/2)": [25, 40, 46, 58, 61, 67, 80, 81, 97, 101, 103, 110, 124, 133, 143, 144, 158, 160, 160, 171, 176, 180, 187, 195, 217, 225, 232, 239, 280, 280, 426, 435, 461, 470, 508, 517], "q = (1/2, 0, 1/2)": [25, 41, 44, 47, 56, 75, 79, 90, 91, 99, 108, 108, 114, 116, 127, 140, 151, 154, 163, 168, 175, 180, 197, 206, 214, 228, 236, 239, 284, 287, 429, 441, 461, 470, 516, 527], "q = (1/2, 0, 0)": [29, 33, 44, 48, 66, 76, 79, 87, 92, 96, 107, 108, 113, 114, 129, 133, 153, 154, 166, 167, 179, 180, 195, 206, 217, 229, 235, 240, 285, 286, 432, 436, 462, 469, 517, 533], "q = (1/2, 1/2, 0)": [30, 56, 57, 64, 64, 71, 77, 81, 87, 93, 105, 110, 118, 128, 139, 148, 153, 169, 171, 176, 179, 183, 196, 198, 214, 226, 230, 234, 280, 280, 429, 431, 464, 468, 509, 529], "q = (1/2, 1/2, 1/2)": [30, 48, 48, 71, 73, 74, 78, 80, 88, 92, 106, 110, 114, 127, 135, 148, 155, 167, 172, 173, 180, 182, 196, 199, 215, 226, 229, 234, 280, 280, 427, 434, 464, 467, 515, 519]}, "dispersion_cm-1": {"(ζ, 0, 0)": {"ζ = 0": [0, 0, 0, 47, 66, 72, 76, 80, 91, 97, 100, 117, 121, 123, 139, 146, 153, 153, 158, 166, 171, 174, 187, 199, 227, 232, 232, 253, 284, 285, 431, 436, 464, 466, 520, 522], "ζ = 1/4*": [18, 22, 42, 45, 68, 71, 75, 84, 93, 94, 99, 114, 120, 125, 128, 141, 149, 155, 163, 168, 174, 178, 192, 202, 223, 230, 233, 248, 285, 286, 432, 436, 462, 467, 517, 529], "ζ = 1/2": [29, 33, 44, 48, 66, 76, 79, 87, 92, 96, 107, 108, 113, 114, 129, 133, 153, 154, 166, 167, 179, 180, 195, 206, 217, 229, 235, 240, 285, 286, 432, 436, 462, 469, 517, 533]}, "(0, ζ, 0)": {"ζ = 0": [0, 0, 0, 57, 66, 73, 76, 80, 91, 97, 100, 118, 121, 123, 139, 147, 153, 156, 166, 166, 168, 171, 187, 190, 226, 227, 232, 246, 284, 285, 431, 438, 464, 466, 517, 520], "ζ = 1/4*": [12, 19, 38, 58, 61, 74, 76, 85, 90, 99, 102, 114, 122, 131, 137, 148, 154, 157, 164, 167, 175, 176, 186, 192, 222, 228, 230, 243, 282, 282, 428, 437, 462, 468, 516, 518], "ζ = 1/2": [13, 40, 40, 59, 61, 71, 72, 86, 95, 104, 104, 110, 122, 133, 142, 145, 157, 160, 161, 170, 180, 182, 186, 194, 217, 225, 230, 240, 279, 280, 425, 436, 462, 469, 514, 516]}, "(0, 0, ζ)": {"ζ = 0": [0, 0, 0, 47, 66, 72, 76, 80, 91, 97, 100, 117, 121, 123, 139, 145, 153, 154, 157, 166, 167, 171, 187, 187, 227, 231, 232, 244, 284, 285, 431, 435, 464, 469, 507, 520], "ζ = 1/4*": [12, 20, 26, 49, 61, 72, 75, 82, 90, 94, 99, 118, 120, 123, 139, 145, 153, 155, 157, 165, 168, 170, 187, 188, 227, 230, 233, 244, 284, 285, 431, 435, 462, 471, 508, 520], "ζ = 1/2": [18, 29, 38, 53, 55, 71, 73, 86, 88, 92, 98, 117, 119, 124, 139, 145, 154, 155, 157, 165, 166, 170, 187, 188, 228, 230, 234, 244, 285, 285, 432, 435, 461, 473, 508, 519]}}, "density_of_states": {"bin_width_cm-1": 40, "percent_of_modes": [5, 14, 16, 14, 17, 11, 2, 5, 0, 0, 5, 6, 4, 2]}, "mean_frequency_cm-1": 197, "mean_frequency_by_element_cm-1": {"Y": 134, "P": 385, "Se": 139, "S": 244}, "debye_temperature_of_the_mean_frequency_K": 378, "widest_gap_cm-1": 138, "branch_groups": [{"branches": 24, "range_cm-1": [0, 206], "kinetic_energy_percent": {"Se": 65, "Y": 22}}, {"branches": 4, "range_cm-1": [213, 254], "kinetic_energy_percent": {"S": 63, "Se": 23, "Y": 14}}, {"branches": 2, "range_cm-1": [279, 287], "kinetic_energy_percent": {"Se": 43, "S": 41, "P": 15}}, {"branches": 2, "range_cm-1": [425, 444], "kinetic_energy_percent": {"P": 81, "Se": 17}}, {"branches": 2, "range_cm-1": [460, 476], "kinetic_energy_percent": {"P": 78, "Se": 15}}, {"branches": 2, "range_cm-1": [506, 533], "kinetic_energy_percent": {"P": 63, "S": 33}}], "zero_point_energy_meV_per_atom": 36.6, "vibrational_free_energy_meV_per_atom": {"50 K": 36, "100 K": 31, "200 K": 11, "298 K": -20, "600 K": -155, "1000 K": -392}, "vibrational_entropy_J_per_K_mol_atoms": {"50 K": 5.1, "100 K": 13.0, "200 K": 25.4, "298 K": 34.0, "600 K": 50.5, "1000 K": 63.0}, "isochoric_heat_capacity_J_per_K_mol_atoms": {"50 K": 8.0, "100 K": 14.8, "200 K": 20.5, "298 K": 22.6, "600 K": 24.3, "1000 K": 24.7}, "isochoric_specific_heat_at_298_K_J_per_g_K": 0.348, "mean_on_site_force_constant_N_per_m": {"Y": 117, "P": 311, "Se": 127, "S": 141}, "rms_displacement_along_one_axis_at_298_K_Å": {"Y": 0.135, "P": 0.123, "Se": 0.139, "S": 0.14}, "rms_displacement_along_one_axis_at_0_K_Å": {"Y": 0.046, "P": 0.049, "Se": 0.048, "S": 0.057}, "rms_displacement_by_axis_at_298_K_Å": {"Y": {"a": 0.118, "b": 0.143, "c": 0.144}, "P": {"a": 0.117, "b": 0.113, "c": 0.138}, "Se": {"a": 0.134, "b": 0.151, "c": 0.134}, "S": {"a": 0.132, "b": 0.117, "c": 0.167}}}, "structure": {"cell": {"a": 6.588, "b": 6.67, "c": 7.165, "alpha": 87.01, "beta": 87.03, "gamma": 85.32}, "sites": [["Y", "2i", 0.2052, 0.2227, 0.0638], ["P", "2i", 0.3025, 0.754, 0.7974], ["Se", "2i", 0.0904, 0.0224, 0.736], ["Se", "2i", 0.3792, 0.7657, 0.0959], ["Se", "2i", 0.4275, 0.2619, 0.3874], ["S", "2i", 0.1156, 0.5235, 0.7722]], "relaxed_in": "r²SCAN+rVV10", "starting_structure": "a calculated one from the Open Quantum Materials Database"}, "ground_state": {"method": "r²SCAN+rVV10", "program": "dft", "energy_above_hull_meV_per_atom": 11, "magnetic_order": "none"}, "notes_on_the_results": {"notes": ["The zone's boundary is listed only where a wave doubles the cell. The softest mode there has 69% of its kinetic energy on Se and 21% on Y. Se moves furthest.", "The remaining notes are on the crystal's structure and ground state.", "Another structure of this formula, one from OQMD in space group P-1 too but with its atoms arranged differently, lies 9 meV per atom below the crystal."]}, "run_times": {"this_property": ["r²SCAN+rVV10 single point, 163 runs: from 14 s (12 atoms, 96 k-points) to 69 s (24 atoms, 48 k-points) on 16 vCPUs (Intel Xeon), summing to 96 min.", "r²SCAN DFPT permittivity and Born charges with their ground state (12 atoms, 48 k-points, further k-points of its own for the field's response): 63 s on 16 vCPUs (Intel Xeon).", "phonopy, phonon spectrum and thermal properties from given force constants (12 atoms): 10 s on 4 vCPUs (Intel Xeon).", "phonopy, phonon density of states from given force constants (12 atoms): 4 s on 4 vCPUs (Intel Xeon).", "phonopy, phonon dispersion from given force constants (12 atoms): 2 s on 4 vCPUs (Intel Xeon).", "Together these used 26 vCPU-hours."]}}